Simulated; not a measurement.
{"formula": "TiCoIn", "space_group": "Cmcm", "property": "magnetic ordering temperature, exchange couplings and magnons", "method": {"name": "r²SCAN linear response, with a classical Monte Carlo", "program": "The DFT code and UppASD 6.0.2"}, "notes": ["The spins are turned slightly, with all the electrons free to relax, and the energy is mapped on E = −Σ J e·e over pairs of unit vectors, so a positive J favours parallel spins.", "The Curie–Weiss temperature is much rougher than an ordering temperature, and can have the wrong sign where couplings compete.", "A coupling's neighbours are the number of such pairs that an atom of its first site has, on average.", "The remaining notes are on the crystal's structure and ground state.", "r²SCAN puts the magnetic metals Cr, Fe and Co too low in energy beside many of their compounds, so one that has been made can seem unstable, most of all where that element is among its competing phases.", "r²SCAN can give a metal moments that are too large, or that the real one lacks, and can choose the wrong order."], "caution": "Some of these results are doubtful; see the notes after them.", "structure": {"cell": {"a": 3.045, "b": 16.75, "c": 3.976}, "sites": [["Ti", "4c", 0, 0.0726, 0.25], ["Co", "4c", 0, 0.4538, 0.25], ["In", "4c", 0, 0.3027, 0.25]], "relaxed_in": "r²SCAN", "starting_structure": "a calculated one from the Alexandria database"}, "values": {"neel_temperature_K": 242, "mean_field_temperature_K": 378, "curie_weiss_temperature_K": 255, "model_keeps_the_order": true, "magnon_bandwidth_meV": 344, "fastest_magnon_speed_km_per_s": 55, "slowest_magnon_speed_km_per_s": 19, "mean_spins_by_hirshfeld_partitioning_μB": {"Co": 0.85}, "chief_couplings": [{"pair": "Co–Co", "distance_Å": 2.52, "neighbours": 2, "spins": "opposed", "J_meV": -3.3}, {"pair": "Co–Co", "distance_Å": 3.05, "neighbours": 2, "spins": "parallel", "J_meV": 28.7}, {"pair": "Co–Co", "distance_Å": 3.95, "neighbours": 4, "spins": "opposed", "J_meV": -1.4}, {"pair": "Co–Co", "distance_Å": 3.98, "neighbours": 2, "spins": "parallel", "J_meV": 2.1}, {"pair": "Co–Co", "distance_Å": 6.09, "neighbours": 2, "spins": "parallel", "J_meV": 8.1}, {"pair": "Co–Co", "distance_Å": 7.27, "neighbours": 4, "spins": "opposed", "J_meV": 0.6}, {"pair": "Co–Co", "distance_Å": 7.27, "neighbours": 4, "spins": "parallel", "J_meV": 0.0}]}, "ground_state": {"method": "r²SCAN", "program": "dft", "energy_above_hull_meV_per_atom": 140, "magnetic_order": "antiferromagnetic"}, "notes_on_the_results": {"notes": ["In this calculation it is a metal. The moment on Ti (0.18 μB) counts as induced, and not as a spin. Induced moments are by Hirshfeld's partitioning. The spins of Co are given the atoms' own moments, by Hirshfeld's partitioning, since the DFT code's figure for the moment that turns with each is much smaller, or of the other sign. The magnons depend on that choice, and are rough.", "All of one atom's couplings add up to: Co +97.7 meV. In such a sum each counts as positive where it favours this order. The model fades them out between 12 and 24 Å, and each sum is of the faded ones, though the chief couplings are given whole. In the model, parallel spins lie 16 meV per spin above this order, with the structure held.", "In the model this order is stable against every small turn, so no spiral, canting or other order lies lower.", "Moments this small change their size as they turn, which the model leaves out, so the temperatures may be wrong by a factor of two or more.", "The magnons are from linear spin-wave theory without anisotropy. The higher magnons would be broadened by the electrons' spin flips. The model holds these small moments at a fixed size, so its magnons may be far off.", "The response is on a k-mesh of 1,404 points, with a smearing of 0.1 eV.", "A metal's distant couplings converge slowly. In our test on 142 metals of up to 16 atoms, by the force theorem, a k-mesh 1.5 times as fine, with the couplings faded out by 36 Å, changed the mean-field temperature by a median 1%. It changed those stiffnesses and magnon speeds that we would give as values by a median 3%, and one in ten by over 14%, and it reversed the order's stability against small turns in 9 of the metals."]}, "run_times": {"this_property": ["r²SCAN single point (6 atoms, 189 k-points, spin-polarised, light settings): 15 s on 4 vCPUs (Intel Xeon).", "r²SCAN single point with exchange couplings (6 atoms, 1,404 k-points, spin-polarised): 24 min on 8 vCPUs (Intel Xeon).", "UppASD, classical Heisenberg Monte Carlo temperature scan with the model's ground state and spin waves (2 spins and 1,134 couplings per cell, supercells of some thousands of spins): 4.8 min on 4 vCPUs (Intel Xeon).", "Together these used 3.6 vCPU-hours."]}}